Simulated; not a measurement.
{"formula": "Sb2TeSe2", "space_group": "R3m", "property": "point defect", "of": {"defect": "N on Se's site", "site": ["Se", "3a", 0, 0, 0.8258]}, "method": {"name": "r²SCAN+rVV10 supercell at one k-point, searched from several starting structures in PBEsol, corrected for its size, and set against HSE06's band edges", "program": "VASP 6.6.1, with our DFT code for the band edges and the permittivity, and pydefect 0.10.1 for the correction", "known_error": "Twenty-four acceptors' levels were 0.26 eV from measured ones on average, and mostly too deep; formation energies were 0.5 eV off for Schottky and Frenkel pairs, nearly all in halides, and a like calculation of neutral oxygen vacancies was 0.8 eV off."}, "notes": ["N₂ is taken as no richer than at 1000 K and 1 bar, and all else is at 0 K.", "Only the nearest neighbours are listed, so longer bonds may be left out.", "The remaining notes are on the crystal's structure and ground state.", "The ground state's two gaps alone don't show whether spin–orbit coupling has inverted the bands.", "Without spin–orbit coupling, a narrow gap in r²SCAN+rVV10 of a compound of Sb, Te, Hg or Tl can be too wide as well as too narrow.", "With spin–orbit coupling a gap in r²SCAN+rVV10 is usually too narrow, unless the bands are inverted, so it needn't be nearer the real one than the gap without."], "caution": "Some of these results are doubtful; see the notes after them.", "values": {"host_band_gap_eV": 0.64, "stable_charges": [0, -1], "transition_levels": [{"charges": "0/-1", "above_valence_band_eV": 0.0, "below_conduction_band_eV": 0.64, "kind": "shallow acceptor"}], "formation_energy_with_fermi_level_at_valence_band_top_eV": {"0": 2.77, "-1": 2.77}, "formation_energy_with_fermi_level_in_mid_gap_eV": 2.45, "growth_for_these_energies": {"favours_the_defect": "most", "chemical_potentials_from_elements_at_0_K_eV": {"N": -1.03, "Se": -0.48}, "in_equilibrium_with": ["the phases into which the crystal would decompose, in its place", "N₂ gas at 1000 K and 1 bar", "elemental Sb", "solid Sb₂Te₂Se from the Materials Project"]}}, "structure": {"cell": {"a": 4.116, "c": 29.679}, "sites": [["Sb", "3a", 0, 0, 0], ["Sb", "3a", 0, 0, 0.2097], ["Te", "3a", 0, 0, 0.3928], ["Se", "3a", 0, 0, 0.6041], ["Se", "3a", 0, 0, 0.8258]], "relaxed_in": "r²SCAN+rVV10", "starting_structure": "a calculated one from the Materials Project"}, "ground_state": {"method": "r²SCAN+rVV10", "program": "our DFT code", "energy_above_hull_meV_per_atom": 9, "magnetic_order": "none"}, "notes_on_the_results": {"notes": ["Charges from +1 to −1 were calculated, in a supercell of 50 atoms whose images lie 10.9 Å apart. There, at one mean-value k-point, away from Γ, VASP relaxed nine defect structures with PBEsol, and then, with r²SCAN+rVV10, the best at each charge that the defect held. A relaxation stops, often at its first step in the second functional, once it is predicted to gain under 4 meV more in the first or 8 meV in the second, and that gain is counted. One that runs out of steps may have up to 50 meV left. The size correction (after Kumagai and Oba) uses a static permittivity of 21 to 189 by axis. Of two sites it is on the one that is lowest at a charge of −1, by 0.32 eV in PBEsol. Its other charges were started only there, and on another site its levels may differ.", "Aligned by the mean electrostatic potential, HSE06's valence-band top lies 0.07 eV below r²SCAN+rVV10's, and its conduction-band bottom 0.03 eV above r²SCAN+rVV10's, whose gap is 0.54 eV with the supercell's settings. These values leave out spin–orbit coupling, which narrows the ground state's gap by 0.33 eV. Unless it is said below, a deep level stays put while those edges move, so its depth changes by that edge's shift.", "The level (0/−1) is shallow: no deeper state of its hole was found by a search that began in PBEsol, and a hydrogen-like model with a calculated band mass of 0.82 free-electron masses binds it by under 0.01 eV.", "At a charge of −1, it has 3 Sb at 2.14 Å, where Se had 3 Sb at 2.81 Å, and lies 0.8 Å off the site.", "These energies put the crystal 9 meV per atom above its competing phases of other formulas, which is within the functional's error, so it is taken as level with them, which narrows the chemical potentials' range or fixes them.", "With the Fermi level at the valence-band top, the formation energy is 4.17 eV at a charge of +1. By these runs that charge is never stable, and in a larger cell the defect may not keep it.", "The remaining notes are on the crystal's structure and ground state.", "Learned potentials relaxed some other structures of this formula and put them higher, and DFT didn't calculate them, so one may still be lower."]}, "run_times": {"this_property": ["Our DFT code, r²SCAN single point, 2 runs (5 atoms): 7 s (100 k-points) and 10 s (338 k-points) on 4 vCPUs (AMD EPYC).", "Our DFT code, r²SCAN single point with band energies, 4 runs (5 atoms): from 7 s (144 k-points, bands at 4 k-points) to 17 s (200 k-points, bands at 104 k-points) on 4 vCPUs (AMD EPYC), summing to 45 s.", "Our DFT code, HSE06 single point with band energies (5 atoms, 121 k-points, bands at 8 k-points): 1.9 min on 16 vCPUs (AMD EPYC).", "Our DFT code, r²SCAN DFPT Γ-point phonons, permittivity and Born charges with their ground state (5 atoms, 338 k-points, 3,267-point k-mesh for the density and further k-points of its own for the field's response): 74 s on 16 vCPUs (AMD EPYC).", "pydefect, finite-size charge corrections, 8 runs: 3 to 5 s each on 4 vCPUs (Intel Xeon), summing to 34 s.", "Its runs, timed or not, include those on the perfect crystal, and any on an element, but not those behind its hull of competing phases."]}}